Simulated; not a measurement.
{"series": "Ions by the loss of X from B(OSiMe3)X2, in the gas", "what_changes": "the ligand X", "about": "These values are gathered from the members' own records, and the series may have further members that aren't given here. A pair of members is compared in the methods that have both. The methods disagree on it if two put it in opposite orders, each by more than any stated margin, and it's otherwise too close to tell if one is within that margin. Signs are counted likewise. A percentage is null where the mean size is within the margin. Agreement between methods doesn't show that they're right.", "quantities": [{"quantity": "the threshold at 0 K of dissociative attachment, with the electron on what is lost, in eV", "methods_and_checks": ["A threshold is the least energy that an electron has to bring for the parts at rest, with no barrier or resonance calculated, and a negative one means that the step gives out energy. Single points in PySCF, in a triple-zeta basis with diffuse functions (quadruple zeta for CCSD(T)), on ωB97X-D3(BJ) structures, with a shared spin–orbit shift and, unless the value is vertical, zero-point energy. A member may never have been made. Each ion has the lowest form that any start reached. Other isomers weren't searched for, and may lie lower. Thresholds of attachment aren't checked against measurements."], "members": [{"member": "e⁻ + BH2(OSiMe3) → BH(OSiMe3) + H⁻ (X = H)", "ωB97M-V": 3.62, "PBE0-D3(BJ)": 3.58, "r²SCAN-D4": 3.45, "B2GP-PLYP-D3(BJ)": 3.76, "CCSD(T)": 3.63}, {"member": "e⁻ + BMe2(OSiMe3) → BMe(OSiMe3) + CH3⁻ (X = Me)", "ωB97M-V": 4.34, "PBE0-D3(BJ)": 4.27, "r²SCAN-D4": 4.11, "B2GP-PLYP-D3(BJ)": 4.27, "CCSD(T)": 4.25}, {"member": "e⁻ + BCl2(OSiMe3) → BCl(OSiMe3) + Cl⁻ (X = Cl)", "ωB97M-V": 1.66, "PBE0-D3(BJ)": 1.56, "r²SCAN-D4": 1.45, "B2GP-PLYP-D3(BJ)": 1.57, "CCSD(T)": 1.61}], "agreement": {"margin": 0.05, "all methods": {"on_each_member's_sign": {"agree": 3, "disagree": 0}, "on_each_pair's_order": {"agree": 3, "disagree": 0}}, "PBE0-D3(BJ) against ωB97M-V": {"on_each_member's_sign": {"agree": 3, "disagree": 0}, "on_each_pair's_order": {"agree": 3, "disagree": 0}, "mean_difference": -0.07, "mean_absolute_difference_as_percent_of_the_mean_size": 2.2, "mean_absolute_difference_in_changes_between_members_as_percent_of_their_mean_size": 2.2}, "r²SCAN-D4 against ωB97M-V": {"on_each_member's_sign": {"agree": 3, "disagree": 0}, "on_each_pair's_order": {"agree": 3, "disagree": 0}, "mean_difference": -0.203, "mean_absolute_difference_as_percent_of_the_mean_size": 6.3, "mean_absolute_difference_in_changes_between_members_as_percent_of_their_mean_size": 2.2}, "B2GP-PLYP-D3(BJ) against ωB97M-V": {"on_each_member's_sign": {"agree": 3, "disagree": 0}, "on_each_pair's_order": {"agree": 3, "disagree": 0}, "mean_difference": -0.00667, "mean_absolute_difference_as_percent_of_the_mean_size": 3.1, "mean_absolute_difference_in_changes_between_members_as_percent_of_their_mean_size": 8.6}, "CCSD(T) against ωB97M-V": {"on_each_member's_sign": {"agree": 3, "disagree": 0}, "on_each_pair's_order": {"agree": 3, "disagree": 0}, "mean_difference": -0.0433, "mean_absolute_difference_as_percent_of_the_mean_size": 1.6, "mean_absolute_difference_in_changes_between_members_as_percent_of_their_mean_size": 3.7}}}, {"quantity": "the threshold at 0 K of dissociative ionisation, in eV", "methods_and_checks": ["A threshold is the least energy that an electron has to bring for the parts at rest, with no barrier or resonance calculated, and a negative one means that the step gives out energy. Single points in PySCF, in a triple-zeta basis with diffuse functions (quadruple zeta for CCSD(T)), on ωB97X-D3(BJ) structures, with a shared spin–orbit shift and, unless the value is vertical, zero-point energy. A member may never have been made. Each ion has the lowest form that any start reached. Other isomers weren't searched for, and may lie lower. The check that follows covers only the members that are marked as within it. On 16 measured thresholds of dissociative ionisation (of halomethanes, three hydrides and three carbonyls), ωB97M-V is off by a mean of 0.25 eV (2.1%), which passes the limit of 3% that was set beforehand, as do its trends."], "members": [{"member": "e⁻ + BH2(OSiMe3) → BH(OSiMe3)⁺ + H + 2 e⁻ (X = H)", "ωB97M-V": 9.86, "PBE0-D3(BJ)": 9.86, "r²SCAN-D4": 9.92, "B2GP-PLYP-D3(BJ)": 9.83, "CCSD(T)": 9.97}, {"member": "e⁻ + BMe2(OSiMe3) → BMe(OSiMe3)⁺ + CH3 + 2 e⁻ (X = Me)", "ωB97M-V": 9.31, "PBE0-D3(BJ)": 9.3, "r²SCAN-D4": 9.17, "B2GP-PLYP-D3(BJ)": 9.23, "CCSD(T)": 9.4}, {"member": "e⁻ + BCl2(OSiMe3) → BCl(OSiMe3)⁺ + Cl + 2 e⁻ (X = Cl)", "ωB97M-V": 11.01, "PBE0-D3(BJ)": 11.05, "r²SCAN-D4": 11.07, "B2GP-PLYP-D3(BJ)": 10.94, "CCSD(T)": 11.06}], "agreement": {"margin": 0.05, "all methods": {"on_each_member's_sign": {"agree": 3, "disagree": 0}, "on_each_pair's_order": {"agree": 3, "disagree": 0}}, "PBE0-D3(BJ) against ωB97M-V": {"on_each_member's_sign": {"agree": 3, "disagree": 0}, "on_each_pair's_order": {"agree": 3, "disagree": 0}, "mean_difference": 0.01, "mean_absolute_difference_as_percent_of_the_mean_size": 0.2, "mean_absolute_difference_in_changes_between_members_as_percent_of_their_mean_size": 2.9}, "r²SCAN-D4 against ωB97M-V": {"on_each_member's_sign": {"agree": 3, "disagree": 0}, "on_each_pair's_order": {"agree": 3, "disagree": 0}, "mean_difference": -0.00667, "mean_absolute_difference_as_percent_of_the_mean_size": 0.9, "mean_absolute_difference_in_changes_between_members_as_percent_of_their_mean_size": 11.8}, "B2GP-PLYP-D3(BJ) against ωB97M-V": {"on_each_member's_sign": {"agree": 3, "disagree": 0}, "on_each_pair's_order": {"agree": 3, "disagree": 0}, "mean_difference": -0.06, "mean_absolute_difference_as_percent_of_the_mean_size": 0.6, "mean_absolute_difference_in_changes_between_members_as_percent_of_their_mean_size": 2.9}, "CCSD(T) against ωB97M-V": {"on_each_member's_sign": {"agree": 3, "disagree": 0}, "on_each_pair's_order": {"agree": 3, "disagree": 0}, "mean_difference": 0.0833, "mean_absolute_difference_as_percent_of_the_mean_size": 0.8, "mean_absolute_difference_in_changes_between_members_as_percent_of_their_mean_size": 3.5}}}, {"quantity": "the threshold at 0 K of dissociative attachment, with the electron on what remains, in eV", "methods_and_checks": ["A threshold is the least energy that an electron has to bring for the parts at rest, with no barrier or resonance calculated, and a negative one means that the step gives out energy. Single points in PySCF, in a triple-zeta basis with diffuse functions (quadruple zeta for CCSD(T)), on ωB97X-D3(BJ) structures, with a shared spin–orbit shift and, unless the value is vertical, zero-point energy. A member may never have been made. Each ion has the lowest form that any start reached. Other isomers weren't searched for, and may lie lower. Thresholds of attachment aren't checked against measurements."], "members": [{"member": "e⁻ + BH2(OSiMe3) → BH(OSiMe3)⁻ (rearranged) + H (X = H)", "note": "BH(OSiMe3)⁻ has 1 stretched or broken Si–O bond (2.89 Å) and 1 new B–Si contact at a bonding distance (2.07 Å). So this value isn't comparable with an intact ion's.", "ωB97M-V": 3.06, "PBE0-D3(BJ)": 2.87, "r²SCAN-D4": 2.93, "B2GP-PLYP-D3(BJ)": 3.04, "CCSD(T)": 3.0}, {"member": "e⁻ + BMe2(OSiMe3) → BMe(OSiMe3)⁻ (rearranged) + CH3 (X = Me)", "note": "BMe(OSiMe3)⁻ has 1 stretched or broken Si–O bond (2.85 Å) and 1 new B–Si contact at a bonding distance (2.08 Å). So this value isn't comparable with an intact ion's.", "ωB97M-V": 3.15, "PBE0-D3(BJ)": 3.01, "r²SCAN-D4": 2.88, "B2GP-PLYP-D3(BJ)": 3.06, "CCSD(T)": 3.02}, {"member": "e⁻ + BCl2(OSiMe3) → BCl(OSiMe3)⁻ (as loosely held pieces) + Cl (X = Cl)", "note": "BCl(OSiMe3)⁻ has 1 stretched or broken B–Cl bond (5.68 Å). Without the long bond, its pieces are C3H9BOSi (Hirshfeld charge -0.23) and Cl (Hirshfeld charge -0.77). So this value isn't comparable with an intact ion's.", "ωB97M-V": 3.87, "PBE0-D3(BJ)": 4.13, "r²SCAN-D4": 4.14, "B2GP-PLYP-D3(BJ)": 3.93, "CCSD(T)": 3.8}], "agreement": {"margin": 0.05, "all methods": {"on_each_member's_sign": {"agree": 3, "disagree": 0}, "on_each_pair's_order": {"agree": 2, "disagree": 0, "too_close_to_tell": 1}}, "PBE0-D3(BJ) against ωB97M-V": {"on_each_member's_sign": {"agree": 3, "disagree": 0}, "on_each_pair's_order": {"agree": 3, "disagree": 0}, "mean_difference": -0.0233, "mean_absolute_difference_as_percent_of_the_mean_size": 5.9, "mean_absolute_difference_in_changes_between_members_as_percent_of_their_mean_size": 55.6}, "r²SCAN-D4 against ωB97M-V": {"on_each_member's_sign": {"agree": 3, "disagree": 0}, "on_each_pair's_order": {"agree": 2, "disagree": 0, "too_close_to_tell": 1}, "mean_difference": -0.0433, "mean_absolute_difference_as_percent_of_the_mean_size": 6.6, "mean_absolute_difference_in_changes_between_members_as_percent_of_their_mean_size": 66.7}, "B2GP-PLYP-D3(BJ) against ωB97M-V": {"on_each_member's_sign": {"agree": 3, "disagree": 0}, "on_each_pair's_order": {"agree": 2, "disagree": 0, "too_close_to_tell": 1}, "mean_difference": -0.0167, "mean_absolute_difference_as_percent_of_the_mean_size": 1.7, "mean_absolute_difference_in_changes_between_members_as_percent_of_their_mean_size": 18.5}, "CCSD(T) against ωB97M-V": {"on_each_member's_sign": {"agree": 3, "disagree": 0}, "on_each_pair's_order": {"agree": 2, "disagree": 0, "too_close_to_tell": 1}, "mean_difference": -0.0867, "mean_absolute_difference_as_percent_of_the_mean_size": 2.6, "mean_absolute_difference_in_changes_between_members_as_percent_of_their_mean_size": 8.6}}}]}